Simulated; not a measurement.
{"formula": "Sr2NiN2", "space_group": "I4/mmm", "property": "magnetic ground state among collinear orders", "method": {"name": "r²SCAN", "program": "dft", "known_error": "On insulators without a U in our tests, it told rightly whether a magnet has a net moment or is an antiferromagnet in 124 of 135, missed measured ordered moments by 0.4 μB on average, and gave an order to 9 of 22 that really have none. Its competing phases and elements may have used one too. Put on one zero, their energies agreed within 0.13 meV per atom in nine of ten, but about one magnetic run in fifty ended in another state."}, "notes": ["The moments are spins alone, and a site's is that within a sphere whose radius is about 0.4 of its atom's shortest bond."], "caution": "Some of these results are doubtful; see the notes after them.", "values": {"magnetic_order": "antiferromagnetic", "kind_of_order_is_decided_in_this_method": false, "net_moment_μB_per_formula_unit": 0.0, "site_moments_μB": {"Ni": [1.06, -1.06], "N": [0.28, -0.28]}, "list_of_orders": [{"order": "the ground state's order (spins opposed in half of the Ni–Ni pairs at 3.83 Å and half at 6.78 Å)", "energy_meV_per_magnetic_atom": -47}, {"order": "spins opposed in all of the Ni–Ni pairs at 3.83 Å and half at 6.78 Å", "energy_meV_per_magnetic_atom": -39}, {"order": "spins opposed in none of the Ni–Ni pairs at 3.83 Å and all at 6.78 Å", "energy_meV_per_magnetic_atom": -10.5}, {"order": "parallel spins", "energy_meV_per_magnetic_atom": 0}]}, "structure": {"cell": {"a": 3.819, "c": 12.442}, "sites": [["Sr", "4e", 0, 0, 0.3515], ["Ni", "2a", 0, 0, 0], ["N", "4e", 0, 0, 0.14]], "relaxed_in": "r²SCAN", "starting_structure": "a calculated one from the Materials Project"}, "ground_state": {"method": "r²SCAN", "program": "dft", "energy_above_hull_meV_per_atom": 0}, "notes_on_the_results": {"notes": ["By their coarse meshes of k-points, the list's energies can be several meV off.", "The magnetic order is undecided, since the states that were compared may fill their orbitals differently. The values are for the one that ends lowest. Spins are opposed in half of the Ni–Ni pairs at 3.82 Å and in all at 5.40 Å. The spins form alternating (101) layers, 3.7 Å apart.", "This is the lowest state found from five collinear starts. The list's distances and energies, per Ni, are from rougher runs with fewer k-points, on the structure relaxed from parallel spins. With the two compared states relaxed and with the full k-points, this state lies 48 meV per Ni below parallel spins. The list leaves out the state without moments, which lies at +527.", "This order drops a symmetry axis through the Ni ions, whose partly filled d level can then take a filling of its orbitals that parallel spins may have missed. So its difference from parallel spins may not be a coupling of the spins, and the order is in doubt.", "In its magnetic order, a distortion strains the crystal by up to 0.3%, which is averaged out in the structure that is given.", "Without a U, the gap in r²SCAN of a compound with moments on an open d shell can be several times too narrow."]}}